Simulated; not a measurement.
{"formula": "MnSb2S4", "space_group": "Pnma", "property": "dielectric response", "method": {"name": "r²SCAN finite displacements for the vibrations and the Born charges, by forces and Berry phases, and PBEsol+U (U = 3.9 eV on Mn) perturbation theory for the electronic permittivity, at 0 K, in its magnetic order and averaged over that order's domains", "program": "dft", "known_error": "In our tests on magnetic insulators, nearly all with a U, PBEsol's electronic permittivity on its own structures was typically 17% above the measured one (17 crystals, whose mean errors ran from 5 to 40%), and in CrN, where it stood in as it does here, both permittivities were about 35% above those of one measured film."}, "notes": ["The indices and the reflectance, at normal incidence, hold well below the gap and above the vibrations, and the polarisability is by Clausius and Mossotti's relation. A single permittivity is a mean over directions, and the single index and the reflectance follow from the mean electronic permittivity. The principal indices are listed lowest first, and the birefringence is their spread.", "Tensors have x along a and y in the plane of a and b, and a Born tensor is that of the atom at its site's listed position, with a row for each direction of the field. An element's sites are numbered in the structure's order.", "The listed frequencies are harmonic, at Γ and transverse, with each degenerate set given once. Stability away from Γ wasn't calculated.", "The values leave out spin–orbit coupling.", "The remaining notes are on the crystal's structure and ground state.", "A real form can lie above another if it is made at high pressure or temperature. DFT can also misrank two forms, as r²SCAN puts rutile above anatase, and hcp Co above bcc.", "A non-collinear magnetic order, of which none was calculated, may be lower.", "r²SCAN can choose the wrong magnetic order, or give one to a crystal that really has none."], "caution": "Some of these results are doubtful; see the notes after them.", "values": {"static_permittivity": 32.8, "electronic_permittivity": 11.2, "ionic_permittivity": 21.6, "refractive_index": 3.35, "principal_refractive_indices": [2.948, 3.42, 3.655], "birefringence": 0.707, "reflectance_below_the_gap": 0.292, "electronic_polarisability_Å3_per_formula_unit": 29.9, "static_permittivity_tensor": [[25.8, 0, 0], [0, 58.8, 0], [0, 0, 13.9]], "electronic_permittivity_tensor": [[11.7, 0, 0], [0, 13.4, 0], [0, 0, 8.69]], "born_charges_e": [{"site": "Mn", "mean": 2.66, "tensor": [[2.52, 0, 0.02], [0, 2.75, 0], [0.35, 0, 2.71]]}, {"site": "Sb1", "mean": 3.39, "tensor": [[4.05, 0, 0.62], [0, 4.29, 0], [0.07, 0, 1.84]]}, {"site": "Sb2", "mean": 4.25, "tensor": [[4.07, 0, 0.6], [0, 6.41, 0], [-0.64, 0, 2.28]]}, {"site": "S1", "mean": -2.2, "tensor": [[-1.77, 0, 0.67], [0, -3.57, 0], [0.38, 0, -1.25]]}, {"site": "S2", "mean": -2.31, "tensor": [[-3.04, 0, -0.61], [0, -1.89, 0], [-0.23, 0, -2.01]]}, {"site": "S3", "mean": -3.19, "tensor": [[-3.09, 0, -0.51], [0, -4.63, 0], [-0.86, 0, -1.84]]}, {"site": "S4", "mean": -2.61, "tensor": [[-2.74, 0, -0.61], [0, -3.36, 0], [0.78, 0, -1.72]]}], "infrared_active_frequencies_cm-1": [38, 47, 54, 56, 61, 75, 83, 90, 109, 109, 116, 129, 131, 132, 149, 189, 196, 204, 220, 222, 229, 242, 244, 247, 248, 254, 305, 322, 322, 325, 339, 347], "permittivity_that_each_adds": [0.12, 0.8, 1.51, 0.39, 0.14, 0.0, 2.03, 0.25, 0.07, 9.68, 0.55, 0.0, 1.12, 0.11, 0.05, 0.35, 1.39, 0.7, 0.37, 0.15, 0.19, 0.32, 0.0, 0.38, 0.05, 0.33, 0.24, 0.16, 0.0, 0.0, 0.05, 0.05], "other_optical_frequencies_cm-1": [35, 38, 39, 43, 48, 48, 55, 56, 57, 70, 75, 81, 83, 84, 91, 91, 94, 109, 114, 115, 129, 129, 136, 151, 176, 179, 187, 187, 199, 206, 208, 216, 217, 218, 227, 232, 246, 246, 249, 249, 253, 271, 279, 299, 302, 312, 328, 346, 350], "highest_polar_longitudinal_frequency_cm-1": 352}, "structure": {"cell": {"a": 11.601, "b": 3.811, "c": 14.648}, "sites": [["Mn", "4c", 0.1838, 0.25, 0.1644], ["Sb", "4c", 0.0412, 0.25, 0.6183], ["Sb", "4c", 0.3583, 0.25, 0.4433], ["S", "4c", 0.0744, 0.25, 0.3149], ["S", "4c", 0.1964, 0.25, 0.7284], ["S", "4c", 0.2735, 0.25, 0.007], ["S", "4c", 0.4547, 0.25, 0.5948]], "relaxed_in": "r²SCAN", "starting_structure": "a measured one from the Crystallography Open Database"}, "ground_state": {"method": "r²SCAN", "program": "dft", "energy_above_hull_meV_per_atom": 12, "magnetic_order": "antiferromagnetic"}, "notes_on_the_results": {"notes": ["Perturbation theory here doesn't take r²SCAN with spin, so the electronic permittivity is PBEsol+U's, on the same structure. HSE06 gave no electronic permittivity. One of its runs stopped before its end. So PBEsol stood in for HSE06, with a U of 3.9 eV on Mn. In our tests PBEsol+U's value was 8 to 34% above HSE06's in seven magnets, and 81% in one with a narrow gap, so it doesn't compare well with another crystal's in HSE06.", "Of the 21.6 that the ions add to the mean permittivity, 9.68 comes from the vibration at 109 cm⁻¹ (kinetic energy 81% S and 13% Mn) and 2.03 from that at 83 cm⁻¹ (49% Mn, 30% Sb and 21% S). The lowest vibration that adds 0.1 or more is at 38 cm⁻¹ (58% Sb, 32% S and 10% Mn), and adds 0.12. The polar vibrations' mean frequency, weighted by what each adds and taken over inverse squares, is 93 cm⁻¹.", "The lowest optical vibration's kinetic energy is 73% Sb and 17% S, and the highest one's 82% S and 16% Sb.", "With so narrow a gap the electronic permittivity can be far off.", "The structure's symmetry forbids piezoelectricity.", "For comparison, the crystal was relaxed again and calculated wholly in PBEsol, with a U of 3.9 eV on Mn. Its volume there is 5.8% smaller. Its gap on the k-mesh is then 1.06 eV. That gives a mean electronic permittivity of 13.52 and a static one of 42.3, with the lowest vibration at 31 cm⁻¹. That relaxation, and any run in PBEsol with phonons or Berry phases, count in this record's times, but not in its values.", "The remaining notes are on the crystal's structure and ground state.", "Another structure of this formula, one from the Materials Project in space group C2/m, lies 9 meV per atom below the crystal.", "Without a U, the gap in r²SCAN of a compound with moments on an open d shell can be several times too narrow."]}, "run_times": {"this_property": ["r²SCAN finite-difference Γ-point phonons with their ground state (56 atoms, 24 k-points, spin-polarised): 3.5 h on 16 vCPUs (Intel Xeon).", "r²SCAN single point with Berry-phase polarisation, 85 runs (56 atoms, 45 k-points, spin-polarised): 72 s to 4.0 min each on 16 vCPUs (AMD EPYC), summing to 4.4 h.", "HSE06 single point (56 atoms, 8 k-points, spin-polarised): 3.1 min on 16 vCPUs (AMD EPYC).", "HSE06 DFPT permittivity and Born charges with their ground state, unfinished (56 atoms, 8 k-points, spin-polarised): 20 h on 32 vCPUs (AMD EPYC).", "PBEsol+U single point, 2 runs (56 atoms, spin-polarised): 35 s (12 k-points) and 1.9 min (40 k-points) on 16 vCPUs (AMD EPYC).", "PBEsol+U single point (56 atoms, 30 k-points, spin-polarised): 48 s on 16 vCPUs (AMD EPYC).", "PBEsol+U single point with band energies, 3 runs (56 atoms, 30 k-points, spin-polarised): from 1.8 min (bands at 45 k-points) to 2.0 min (bands at 60 k-points) on 16 vCPUs (AMD EPYC), summing to 5.7 min.", "PBEsol+U DFPT permittivity and Born charges with their ground state (56 atoms, 24 k-points, further k-points of its own for the field's response, spin-polarised): 7.5 min on 16 vCPUs (AMD EPYC).", "PBEsol+U relaxation (56 atoms, 12 k-points, spin-polarised, 11 steps): 1.8 min on 16 vCPUs (AMD EPYC).", "PBEsol+U single point with band energies, 3 runs (56 atoms, 40 k-points, spin-polarised): from 2.8 min (bands at 68 k-points) to 4.2 min (bands at 69 k-points) on 16 vCPUs (AMD EPYC), summing to 10 min.", "PBEsol+U DFPT Γ-point phonons, permittivity and Born charges with their ground state (56 atoms, 24 k-points, further k-points of its own for the field's response, spin-polarised): 71 min on 16 vCPUs (AMD EPYC).", "Together these used 782 vCPU-hours."]}}